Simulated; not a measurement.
{"formula": "Pd2Au5Ga", "space_group": "Pbam", "property": "Mössbauer parameters", "of": {"nucleus": "197Au"}, "method": {"name": "r²SCAN", "program": "dft", "known_error": "Those of linear gold(I) were 11 to 38% too small, and those of square-planar gold(III) up to 1.9 mm/s off, most of all where the measured one is near zero."}, "notes": ["Spin–orbit coupling is left out, which can move the gradients at and beside Au. In our tests it moved some heavy elements' by next to nothing, and Bi's in Bi₂Se₃ by over half."], "caution": "Some of these results are doubtful; see the notes after them.", "structure": {"cell": {"a": 5.698, "b": 11.316, "c": 4.119}, "sites": [["Pd", "4g", 0.187, 0.3982, 0], ["Au", "2b", 0, 0, 0.5], ["Au", "4g", 0.1881, 0.1385, 0], ["Au", "4h", 0.0504, 0.7411, 0.5], ["Ga", "2d", 0, 0.5, 0.5]], "relaxed_in": "r²SCAN", "starting_structure": "a calculated one from the Alexandria database"}, "values": {"sites": {"Au1": {"isomer_shift_mm_per_s": null, "quadrupole_splitting_mm_per_s": 1.33, "Vzz_1e21_V_per_m2": 12.0, "asymmetry": 0.52, "Vzz_axis": "along a (towards a neighbouring Ga)"}, "Au2": {"isomer_shift_mm_per_s": null, "quadrupole_splitting_mm_per_s": -0.24, "Vzz_1e21_V_per_m2": -2.2, "asymmetry": 0.24, "Vzz_axis": "at 51° to its shortest bond (to Au)"}, "Au3": {"isomer_shift_mm_per_s": null, "quadrupole_splitting_mm_per_s": 0.86, "Vzz_1e21_V_per_m2": 8.02, "asymmetry": 0.26, "Vzz_axis": "towards a neighbouring Ga"}}}, "ground_state": {"method": "r²SCAN", "program": "dft", "energy_above_hull_meV_per_atom": 36, "magnetic_order": "none"}, "notes_on_the_results": {"notes": ["The parameters are for atoms at rest. Velocities are for the γ ray of 77.3 keV. The splitting has the sign of eQVzz, for the ground level's tabulated quadrupole moment Q of +547 mb (Stone, IAEA, INDC(NDS)-0833, 2021). A site's number counts its element's sites in the structure's order.", "At Au1 the isomer shift comes out as +0.56 mm/s.", "At Au2 the isomer shift comes out as −0.02 mm/s.", "At Au2, a coarser mesh of k-points changes the quadrupole splitting by 0.04 mm/s.", "At Au3 the isomer shift comes out as +0.21 mm/s.", "By Löwdin's projections in the DFT code, Au1's d orbitals hold 9.72 electrons, and dxy + dx²−y² − (dxz + dyz)/2 − dz² is +0.04, with z along the axis of Vzz; Au2's d orbitals hold 9.74 electrons, and dxy + dx²−y² − (dxz + dyz)/2 − dz² is −0.01, with z along the axis of Vzz; Au3's d orbitals hold 9.74 electrons, and dxy + dx²−y² − (dxz + dyz)/2 − dz² is +0.02, with z along the axis of Vzz. These counts move charge from anions to cations, so they compare only between sites with like neighbours, and to about 0.03 electron. A positive imbalance makes Vzz more positive, but uneven p orbitals, which aren't counted, often outweigh it.", "The isomer shift is against a source in Pt, from the density at the nucleus by a straight line that is fitted to the measured shifts of 12 sites. It misses those by nearly a fifth of their range, so the shift isn't given as a value."]}, "run_times": {"this_property": ["r²SCAN single point with electric field gradients (16 atoms, 704 k-points): 2.1 min on 4 vCPUs (Intel Xeon).", "r²SCAN single point with electric field gradients on a coarser k-mesh as a check (16 atoms, 324 k-points): 66 s on 4 vCPUs (Intel Xeon).", "r²SCAN single point (16 atoms, 324 k-points): 36 s on 16 vCPUs (Intel Xeon).", "Together these used 22 vCPU-minutes."]}}